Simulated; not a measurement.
{"material": "amorphous Si₂N₂O", "defect": "La in place of Si", "method": "These results are calculated by density functional theory, in the hybrid HSE06 unless a key names another functional. The film is modelled by 6 periodic cells, with no surface, which were chosen from 32 for a low energy, a wide gap and few dangling bonds. First the learned potential PET-MAD-S 1.6 quenched 1 from the melt at about 60 K/ps, with springs to keep hot anions from pairing; learned NEP potentials quenched 5 from the melt at about 4 K/ps and a chosen density, with springs against gas molecules, and the learned PET-MAD-S 1.6 annealed those. r²SCAN then aged each by keeping whichever of over 100 local disturbances lowered it, and r²SCAN+rVV10 relaxed it to zero stress. Plain r²SCAN then relaxed its atoms once more. Each site is a random Si atom of a cell. The film only relaxes about the defect, and isn't melted or annealed with it, so an impurity that was there during growth may be bonded otherwise. Our plane-wave PAW DFT code relaxed each charge at fixed volume and spin, first in r²SCAN (500 eV) from distorted starts and from the neighbouring charges' structures, and then in HSE06 (450 eV) from the best of those, at the k-point (¼, ¼, ¼), with Γ too for the band edges. Spin–orbit coupling and zero-point motion are left out. Charged cells have Kumagai and Oba's correction, and vertical levels that of Gake et al., both in our own code, with the film's dielectric constants from perturbation theory in r²SCAN, at Γ in one to three of its cells.", "known_error": "In our tests, mostly on vacancies, H and main-group guests in oxides and nitrides, a site's thermodynamic level in HSE06 moved by 0.05 eV in VASP at the same structures (root mean square), by 0.2 in a cell four times as large, and by 0.2 with 60% more starts, which moved a mean of six sites by 0.1. Most hardly moved, and a few by 1 eV or more. Those starts moved HSE06's vertical levels by 0.4 eV, and formation energies in both HSE06 and r²SCAN by 0.2, apart from two sites in Si₃N₄. Where we compared them, HSE06's gaps of such cells lay from about 1.5 eV under measured ones (SiO₂ and AlN) to about 1 over (Nb₂O₅), so whether a level near an edge is in a real film's gap isn't settled.", "check_against_measurements": "We found no measured level of an identified defect in an amorphous nitride. In HSE06, eleven vertical levels in amorphous oxides were 0.9 eV from measured absorption, photoemission and detrapping energies (root mean square), which misses our bar of 0.6, though an absorption also has the attraction that these leave out. The error in a change was 1.2 eV, against 2.1 for predicting none. HSE06's thermodynamic levels in two silicate glasses failed against redox potentials in melts: under 80% of pairs were in order, and changes were worse than predicting none. A melt compensates each charge and these cells don't, and the errors follow the defect's charge, by about 1 eV for each unit.", "definitions": "A level is the Fermi level at which two relaxed charges are equal in energy, whatever barrier lies between them. A vertical level keeps the atoms of its first charge, and has no attraction between electron and hole. Each method's edges are its own highest filled and lowest empty levels of the same cell with nothing added. They can be tail states, and they and the film's own traps can lie on the miscoordinated atoms that a fast quench leaves. U is the level at which a charge gains an electron less that at which it loses one. It is given only at sites where every carrier is on or beside the defect, and the spin on the La changes in both steps with no bond between anions made or broken, so its mean needn't be the difference of the mean levels. A carrier counts as spread if under about half of it lies in a sphere of 15 atoms' volume. So small a cell can't hold a shallow, hydrogen-like state. A state with no unpaired electron is spin-restricted. Each method has its own state of each charge, which is the lowest that it found, except that one with a spread carrier has to be 0.7 eV lower to count, and one with a carrier trapped elsewhere 0.5 eV. Charges that weren't tried can be lower, as the film itself can trap further carriers. A bond is any contact within 0.45 Å of the covalent radii's sum that no third atom bridges at over 80°. Formation energies have the Fermi level at the method's own valence edge, and exchange atoms with double hcp La and Si. They leave out what the glass itself gained, where undoing the defect shows a gain. If the La held all the change, its formal valence would be the charge plus 4. An atom's spin or share is that in its Voronoi cell.", "charges_tried": ["0", "−1"], "site": "3 of 6", "place_angstrom": [5.19, 6.1, 0.76], "bonds_of_the_Si_that_was_there_in_r2scan": "N at 1.75, N at 1.76, N at 1.76, N at 1.79 Å", "the_host_cells_atoms_by_number_of_bonds_in_r2scan": {"N": {"2": 1, "3": 42, "4": 1}, "O": {"2": 22}, "Si": {"4": 44}}, "structure_before_relaxing_made_from_the_r2scan_host": {"lattice_angstrom": [[10.882, 0.043, 0.028], [0.043, 10.531, -0.112], [0.028, -0.112, 10.928]], "positions_angstrom": {"N1": [3.54, 1.75, 7.59], "N2": [4.37, 1.35, 4.31], "N3": [6.91, 5.54, 5.62], "N4": [8.77, 7.48, 9.7], "N5": [7.25, 0.51, 3.97], "N6": [9.35, 7.92, 1.51], "N7": [2.83, 6.59, 3.69], "N8": [6.58, 8.0, 3.61], "N9": [4.87, 3.47, 5.88], "N10": [1.33, 0.74, 10.61], "N11": [2.66, 8.43, 6.0], "N12": [3.5, 10.51, 1.54], "N13": [9.22, 5.3, 0.28], "N14": [0.47, 10.29, 5.78], "N15": [8.69, 10.05, 10.65], "N16": [6.85, 6.48, 1.31], "N17": [10.92, 7.11, 3.71], "N18": [3.89, 5.09, 1.37], "N19": [2.04, 6.16, 10.32], "N20": [1.95, 9.88, 8.11], "N21": [6.34, 1.31, 6.62], "N22": [5.47, 5.63, 9.98], "N23": [1.88, 7.98, 1.6], "N24": [10.77, 5.55, 8.6], "N25": [2.93, 4.0, 3.85], "N26": [4.69, 7.68, 1.34], "N27": [8.09, 1.67, 8.77], "N28": [4.8, 7.43, 5.56], "N29": [6.72, 2.89, 4.08], "N30": [7.58, 9.65, 8.17], "N31": [2.05, 2.85, 5.73], "N32": [10.25, -0.04, 8.55], "N33": [5.35, 5.42, 3.75], "N34": [8.02, 5.11, 8.52], "N35": [9.54, 5.86, 6.01], "N36": [0.86, 2.49, 1.92], "N37": [0.3, 8.65, 10.29], "N38": [3.69, 9.12, 3.49], "N39": [1.55, 3.73, 10.6], "N40": [7.3, 3.44, 10.73], "N41": [10.88, 4.27, 4.09], "N42": [4.73, 9.72, 7.41], "N43": [5.84, 3.13, 8.7], "N44": [8.96, 3.05, 2.29], "O45": [6.29, 0.71, 10.39], "O46": [0.34, 7.77, 7.07], "O47": [1.95, 0.72, 3.89], "O48": [6.03, 8.27, 9.91], "O49": [2.86, 8.91, 10.51], "O50": [10.34, 1.63, 4.09], "O51": [3.95, 7.26, 8.25], "O52": [1.28, 5.48, 6.0], "O53": [9.19, 1.22, 6.46], "O54": [0.64, 2.01, 7.7], "O55": [7.22, 1.41, 1.57], "O56": [8.78, 5.78, 3.1], "O57": [8.95, 8.87, 4.18], "O58": [8.04, 3.49, 6.53], "O59": [10.03, 2.57, 10.71], "O60": [1.28, 5.42, 1.89], "O61": [6.84, 9.31, 5.75], "O62": [6.55, 7.17, 7.9], "O63": [6.74, 9.43, 1.44], "O64": [3.84, 0.51, 9.84], "O65": [0.08, 9.72, 2.98], "O66": [2.2, 4.15, 8.12], "Si67": [9.97, 5.73, 4.25], "Si68": [1.35, 4.88, 9.32], "Si69": [1.69, 7.78, 10.83], "Si70": [1.44, 6.79, 2.74], "Si71": [4.1, 8.18, 6.9], "Si72": [7.39, 8.16, 8.93], "Si73": [6.05, 1.45, 4.75], "Si74": [6.26, 7.97, 1.94], "Si75": [8.14, 5.13, 6.73], "Si76": [8.88, 3.58, 0.58], "Si77": [2.27, 5.05, 0.65], "Si78": [10.57, 2.9, 3.01], "Si79": [2.83, 0.15, 0.1], "Si80": [2.08, 2.7, 7.38], "Si81": [3.43, 8.73, 1.81], "Si82": [6.05, 4.27, 4.82], "Si83": [6.04, 6.73, 4.68], "Si84": [7.97, 2.02, 7.12], "Si85": [0.76, 10.09, 9.39], "Si86": [3.78, 5.25, 3.12], "Si87": [1.28, 9.05, 6.69], "Si88": [0.08, 6.16, 6.92], "Si89": [3.43, 7.88, 4.6], "Si90": [3.47, 0.17, 8.29], "Si91": [5.33, 7.04, 9.05], "Si92": [7.73, 2.02, 2.98], "Si93": [10.62, 0.82, 7.11], "Si94": [6.78, 2.12, 9.77], "Si95": [1.5, 4.24, 4.89], "Si96": [6.36, 10.09, 7.05], "Si97": [6.67, 4.49, 9.46], "Si98": [7.17, 0.12, 0.64], "Si99": [3.39, 0.25, 3.37], "Si100": [0.43, 0.3, 4.22], "Si101": [3.54, 2.79, 4.89], "Si102": [10.03, 8.44, 3.06], "Si103": [8.55, 6.32, 1.54], "Si104": [0.7, 2.42, 0.31], "Si105": [5.05, 2.54, 7.3], "Si106": [9.27, 5.8, 9.52], "Si107": [8.68, 0.1, 9.11], "Si108": [9.56, 8.53, 10.86], "Si109": [7.42, 9.37, 4.25], "La110": [5.19, 6.1, 0.76]}}, "gap_in_hse06_ev": 4.23, "gap_in_r2scan_ev": 3.28, "levels": [{"charges": "0/−1", "above_valence_edge_in_hse06_ev": 0.63, "below_conduction_edge_in_hse06_ev": 3.61, "above_valence_edge_in_r2scan_ev": 0.04, "notes_on_hse06": ["Here a carrier lies mainly on the film's atoms beyond the defect's first neighbours at charge 0, in a trap that the film has anyway or that the defect made."]}], "states_in_hse06": [{"charge": "0", "unpaired_electrons": 1, "carriers": "some trapped elsewhere in the film", "lowest_of_the_charges_tried_at_fermi_levels": "below 0.63 eV", "formation_energy_in_r2scan_ev": 0.35, "bonds_of_the_added_La": "N at 2.27, N at 2.28, N at 2.37, N at 2.63, N at 2.67, N at 2.77 Å", "atoms_with_most_spin": [{"atom": "N36", "spin": 0.83, "from_the_added_atom_angstrom": 5.4, "bonds": "Si at 1.72, Si at 1.72 Å"}], "other_minima": [{"uncorrected_energy_over_this_in_hse06_ev": 0.64, "unpaired_electrons": 1, "carriers": "on or beside the defect"}], "unpaired_electrons_tried_in_either_method": [1], "starts": {"HSE06": 3, "r²SCAN": 8}, "largest_force_ev_per_angstrom": 0.025, "relaxed_positions_of_atoms_that_moved_over_0.15_angstrom": {"N6": [9.59, 7.97, 1.48], "N7": [2.68, 6.6, 3.78], "N16": [7.16, 6.7, 1.23], "N17": [10.9, 7.24, 3.83], "N18": [3.41, 4.85, 1.58], "N22": [5.51, 5.45, 9.72], "N25": [2.83, 4.01, 4.05], "N26": [4.65, 7.59, 1.48], "N31": [1.97, 2.8, 5.85], "N38": [3.53, 9.14, 3.6], "N39": [1.35, 3.76, 10.64], "N43": [5.93, 3.03, 8.6], "O47": [1.92, 0.89, 3.81], "O54": [0.66, 2.01, 7.87], "O57": [8.9, 9.0, 4.06], "O60": [0.9, 5.56, 1.9], "Si77": [1.99, 5.08, 0.77], "Si78": [10.45, 3.01, 3.1], "Si86": [3.56, 5.26, 3.21], "Si95": [1.43, 4.23, 5.04], "Si97": [6.72, 4.46, 9.23], "Si103": [8.75, 6.42, 1.52], "La110": [5.62, 5.02, 1.1]}}, {"charge": "−1", "unpaired_electrons": 0, "lowest_of_the_charges_tried_at_fermi_levels": "above 0.63 eV", "formation_energy_in_r2scan_ev": 0.4, "correction_included_in_hse06_ev": 0.0, "bonds_of_the_added_La": "N at 2.27, N at 2.28, N at 2.37, N at 2.64, N at 2.68, N at 2.76 Å", "unpaired_electrons_tried_in_either_method": [0], "starts": {"HSE06": 1, "r²SCAN": 6}, "largest_force_ev_per_angstrom": 0.019, "relaxed_positions_of_atoms_that_moved_over_0.15_angstrom": {"N6": [9.58, 7.97, 1.48], "N7": [2.68, 6.61, 3.76], "N16": [7.15, 6.69, 1.23], "N17": [10.9, 7.24, 3.83], "N18": [3.39, 4.85, 1.58], "N22": [5.51, 5.46, 9.7], "N25": [2.84, 4.02, 4.06], "N26": [4.65, 7.59, 1.47], "N31": [1.96, 2.8, 5.84], "N38": [3.56, 9.14, 3.59], "N39": [1.35, 3.75, 10.59], "N43": [5.93, 3.03, 8.6], "O57": [8.89, 8.98, 4.07], "O60": [0.87, 5.59, 1.89], "Si77": [1.94, 5.02, 0.78], "Si86": [3.54, 5.25, 3.2], "Si95": [1.42, 4.22, 5.02], "Si97": [6.73, 4.46, 9.23], "Si103": [8.75, 6.41, 1.51], "La110": [5.6, 5.03, 1.08]}}]}